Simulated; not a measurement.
{"formula": "SrCa2SnTe4", "space_group": "P2/m", "property": "relaxed structure and formation energy", "method": {"name": "r²SCAN+rVV10", "program": "our DFT code", "known_error": "On compounds with a large volume per atom in our tests, it missed measured formation enthalpies by 0.06 eV per atom and volumes by 1.7% on average. Its competing phases and elements may have used any of our builds. Put on one zero, their energies agreed within 0.13 meV per atom in nine of ten, but about one magnetic run in fifty ended in another state."}, "notes": ["A learned potential took the relaxation's first steps, and DFT finished it. No distortion of lower symmetry was looked for, except any that an order of spins or orbitals brings, so the crystal may be unstable against one.", "The values with spin–orbit coupling rest on a further run, with no atom moved. All the others leave it out. In our tests on six compounds, our DFT code and VASP differed by 0.01 eV per atom on average in the coupling's effect on the formation energy.", "The hull is built from a list of measured and predicted phases of these elements, in the same method. Most of those were relaxed by a learned potential and then loosely by DFT, which in a few left the potential's cell as it was.", "A label such as Ca1 counts that element's sites, in the structure's order.", "The formation energy is relative to fcc Sr (ferromagnetic in r²SCAN+rVV10, unlike the real metal; the moments lower that metal by about 8 meV per Sr atom), fcc Ca, grey Sn and trigonal Te.", "Our list of phases has no other structure of this formula, so none was compared.", "The gap in r²SCAN+rVV10 is typically 20 to 30% too narrow, by our tests."], "structure": {"cell": {"a": 7.885, "b": 4.548, "c": 7.912, "beta": 109.41}, "sites": [["Sr", "1a", 0, 0, 0], ["Ca", "1f", 0, 0.5, 0.5], ["Ca", "1g", 0.5, 0, 0.5], ["Sn", "1e", 0.5, 0.5, 0], ["Te", "2m", 0.2536, 0, 0.7444], ["Te", "2n", 0.2584, 0.5, 0.2593]], "relaxed_in": "r²SCAN+rVV10", "before_relaxation": {"source": "a calculated one from the Alexandria database", "space_group": "P2/m", "cell": {"a": 7.955, "b": 4.586, "c": 7.979, "beta": 109.44}, "sites": [["Sr", "1a", 0, 0, 0], ["Ca", "1f", 0, 0.5, 0.5], ["Ca", "1g", 0.5, 0, 0.5], ["Sn", "1e", 0.5, 0.5, 0], ["Te", "2m", 0.2532, 0, 0.7438], ["Te", "2n", 0.2582, 0.5, 0.2597]]}}, "values": {"formation_energy_eV_per_atom": -1.509, "energy_above_hull_meV_per_atom": 35, "cohesive_energy_eV_per_atom": 3.99, "band_gap_eV": 1.96, "gap_is_direct": false, "least_direct_gap_eV": 2.04, "density_g_per_cm3": 4.95, "volume_Å3_per_atom": 33.45, "magnetic_order": "none", "formation_energy_with_spin_orbit_eV_per_atom": -1.498, "band_gap_with_spin_orbit_eV": 1.89, "least_direct_gap_with_spin_orbit_eV": 1.93, "dimensions_of_bonding": 3, "is_polar": false, "nearest_neighbours_Å": {"Ca–Te": 3.16, "Sn–Te": 3.23, "Sr–Te": 3.28}, "neighbours": {"Sr": "6 Te at 3.28 Å [SrTe₆ octahedron]", "Ca1": "6 Te at 3.22 Å [CaTe₆ octahedron]", "Ca2": "6 Te at 3.16 Å [CaTe₆ octahedron]", "Sn": "6 Te at 3.23 Å [SnTe₆ octahedron]", "Te1": "3 Ca (1 at 3.16 and 2 at 3.22 Å), 2 Sn at 3.23 Å and 1 Sr at 3.28 Å", "Te2": "3 Ca (2 at 3.16 and 1 at 3.22 Å), 1 Sn at 3.23 Å and 2 Sr at 3.28 Å"}, "lowest_mixture_of_other_formulas": [{"formula": "CaTe", "space_group": "Fm-3m", "share_of_atoms": 0.5, "formation_energy_eV_per_atom": -1.927, "structure_is_from": "the Materials Project"}, {"formula": "SnTe", "space_group": "Fm-3m", "share_of_atoms": 0.25, "formation_energy_eV_per_atom": -0.283, "structure_is_from": "the Materials Project"}, {"formula": "SrTe", "space_group": "Fm-3m", "share_of_atoms": 0.25, "formation_energy_eV_per_atom": -2.04, "structure_is_from": "the Materials Project"}], "energy_above_that_mixture_meV_per_atom": 35}, "notes_on_the_results": {"notes": ["Through its 6 Te, Sr shares edges with 2 Sr, 6 Ca and 4 Sn, and corners with 6 Ca. Through its 6 Te, Ca1 shares edges with 4 Sr, 6 Ca and 2 Sn, and corners with 6 Sn. Through its 6 Te, Ca2 shares edges with 2 Sr, 6 Ca and 4 Sn, and corners with 6 Sr. Through its 6 Te, Sn shares edges with 4 Sr, 6 Ca and 2 Sn, and corners with 6 Ca.", "No moments survive from a start with parallel spins.", "The band gap is indirect, from the zone-boundary point k = (0, 0, 0.5) to Γ. The least direct gap lies at the zone-boundary point k = (0, 0, 0.5). Here k is in the reciprocal axes of the conventional cell."]}, "run_times": {"relaxation_and_ground_state": ["The learned potential PET-MAD, first guess at the structure, which DFT may not use (8 atoms): 12 s on 4 vCPUs (AMD EPYC).", "Our DFT code, r²SCAN+rVV10 single point, 2 runs (8 atoms, 32 k-points): 10 s and 14 s (spin-polarised) on 4 vCPUs (AMD EPYC).", "Our DFT code, r²SCAN+rVV10 relaxation (8 atoms, 32 k-points, 5 steps): 16 s on 4 vCPUs (AMD EPYC).", "Our DFT code, r²SCAN+rVV10 relaxation (8 atoms, 128 k-points, 3 steps): 12 s on 16 vCPUs (AMD EPYC).", "Our DFT code, r²SCAN+rVV10 single point with band energies (8 atoms, 32 k-points, bands at 94 k-points): 9 s on 16 vCPUs (AMD EPYC).", "Our DFT code, r²SCAN+rVV10 single point with band energies (8 atoms, 32 k-points, bands at 29 k-points): 13 s on 4 vCPUs (AMD EPYC).", "Our DFT code, r²SCAN+rVV10+SOC single point with band energies (8 atoms, 32 k-points, bands at 11 k-points): 12 s on 16 vCPUs (AMD EPYC).", "Together these used 13 vCPU-minutes."]}}